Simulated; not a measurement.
{"formula": "CdFe(SO4)2", "space_group": "C2/m", "property": "magnetic ordering temperature, exchange couplings and magnons", "method": {"name": "r²SCAN+U (U = 2.5 eV on Fe) fit to collinear orders' energies, with a classical Monte Carlo", "program": "The DFT code and UppASD 6.0.2", "known_error": "On oxides and fluorides with a U it was mostly too low, and came within a quarter of the measured ordering temperature for 7 of 9 in our first test but only 1 of 11 in a second, where it gave 0.1 to 2 times the measured one, and it was far too high for a ferromagnetic iodide."}, "notes": ["These values belong to the calculated collinear order, which may well not be the real one, and another order would have others.", "The couplings are from the energies of collinear orders, with the relaxed crystal held. 10 runs were made, in cells of up to 24 atoms. The k-meshes have 30 to 45 points.", "They are fitted to E = −Σ J e·e over pairs of unit vectors, so a positive J favours parallel spins. There are 5 couplings, out to 8.7 Å, which take in those of longer bonds. The fit has no separate term for 2 bonds within that reach, the shortest at 8.11 Å, so their couplings are either missing or taken in by others. They have as many terms as there are energies, so nothing tests the fit.", "The model leaves out anisotropy, which can hold a collinear order against a small gain.", "The Curie–Weiss temperature is much rougher than an ordering temperature, and can have the wrong sign where couplings compete.", "A coupling's neighbours are the number of such pairs that an atom of its first site has, on average.", "With the same couplings, quantum spins S would have mean-field and Curie–Weiss temperatures (S + 1)/S times as large as these classical ones.", "With a U the couplings and magnons may still be too strong. Classical spins order too low, which can hide that in the temperature.", "The remaining notes are on the crystal's structure and ground state.", "In our tests on oxides, the gap in r²SCAN with a U missed measured ones by 0.5 eV on average, and was about as often too wide as too narrow.", "r²SCAN+U can choose the wrong magnetic order, or give one to a crystal that really has none."], "caution": "Some of these results are doubtful; see the notes after them.", "values": {"neel_temperature_K": null, "mean_field_temperature_K": 5.4, "curie_weiss_temperature_K": -4.4, "model_keeps_the_order": false, "magnon_bandwidth_meV": null, "mean_spins_with_what_they_induce_μB": {"Fe": 4.0}, "chief_couplings": [{"pair": "Fe–Fe", "distance_Å": 4.84, "neighbours": 4, "spins": "half opposed", "J_meV": 0.06}, {"pair": "Fe–Fe", "distance_Å": 5.3, "neighbours": 2, "spins": "opposed", "J_meV": -0.7}, {"pair": "Fe–Fe", "distance_Å": 6.9, "neighbours": 2, "spins": "parallel", "J_meV": 0.0}, {"pair": "Fe–Fe", "distance_Å": 8.34, "neighbours": 4, "spins": "half opposed", "J_meV": 0.0}, {"pair": "Fe–Fe", "distance_Å": 8.7, "neighbours": 4, "spins": "opposed", "J_meV": 0.0}]}, "structure": {"cell": {"a": 8.109, "b": 5.299, "c": 6.904, "beta": 91.59}, "sites": [["Cd", "2a", 0, 0, 0], ["Fe", "2c", 0, 0, 0.5], ["S", "4i", 0.3549, 0, 0.7408], ["O", "4i", 0.2454, 0, 0.5687], ["O", "4i", 0.2685, 0, 0.9241], ["O", "8j", 0.0377, 0.2701, 0.2649]], "relaxed_in": "r²SCAN+U (U = 2.5 eV on Fe)", "starting_structure": "a calculated one, made by putting other elements into a structure from the Materials Project or the Crystallography Open Database and relaxing it with the learned potential PET-OMat"}, "ground_state": {"method": "r²SCAN+U", "program": "dft", "energy_above_hull_meV_per_atom": 0, "magnetic_order": "antiferromagnetic"}, "notes_on_the_results": {"notes": ["All of one atom's couplings add up to: Fe +1.40 meV. In such a sum each counts as positive where it favours this order. In the model, parallel spins lie 1.3 meV per spin above this order, with the structure held.", "Cooled in UppASD, the model ends in a spiral or canted state, under 0.01 meV per spin below this order. That gain is 0.3% of the cooled state's energy. In that state the Fe–Fe pairs at 4.84 Å that are opposed in this order have a mean cosine of −0.30, and the Fe–Fe pairs at 4.84 Å that are parallel in this order have a mean cosine of +0.42.", "In a classical Monte Carlo (UppASD) the cooled state orders at 0.38 K, against 5.4 K in mean field. Since that state isn't the collinear order that was calculated, only the mean-field figure, which is nearly the same for both, is given as a value. In two directions or three the order has next to no stiffness against a slow twist, since its couplings are weak there, or cancel. The Monte Carlo's figure then rests on what little holds the order together, and on the shape of the sample that was simulated, so it isn't given as a value. Whether and where the real crystal orders would also depend on quantum fluctuations and on the anisotropy, which is left out."]}, "run_times": {"this_property": ["r²SCAN+U single point, 4 runs (24 atoms, spin-polarised): from 6 s (32 k-points) to 22 s (45 k-points) on 16 vCPUs, summing to 57 s.", "r²SCAN+U single point, 6 runs (24 atoms, spin-polarised): from 30 s (30 k-points) to 43 s (36 k-points) on 4 vCPUs (Intel Xeon), summing to 3.7 min.", "UppASD, classical Heisenberg Monte Carlo temperature scan with the model's ground state and spin waves (2 spins and 16 couplings per cell, supercells of some thousands of spins): 30 s on 16 vCPUs (AMD EPYC).", "Together these used 38 vCPU-minutes."]}}